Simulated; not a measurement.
{"formula": "SrGe2P2", "space_group": "P4_2mc", "property": "self-trapping of a carrier as a small polaron", "of": {"carrier": "hole"}, "method": {"name": "r²SCAN supercell at one k-point, searched from several distortions in PBEsol, with the carrier's self-interaction avoided by taking its energy from an orbital of the distorted, neutral cell and its forces from a run with a twentieth of it", "program": "VASP 6.6.1, with our DFT code for the permittivities", "known_error": "In 34 cases in oxides and halides, of which only three were free holes, it agreed with measurement on whether a carrier traps itself."}, "notes": ["A starting distortion around a single atom was calculated for P and Ge, and for no other element.", "Only a few of the crystal's bonds and sites were distorted, so a trap elsewhere isn't ruled out."], "structure": {"cell": {"a": 7.532, "c": 8.321}, "sites": [["Sr", "2a", 0, 0, 0], ["Sr", "2c", 0, 0.5, 0.0297], ["Ge", "4e", 0.1655, 0.5, 0.6195], ["Ge", "4e", 0.3301, 0.5, 0.3674], ["P", "8f", 0.2302, 0.2433, 0.7603]], "relaxed_in": "r²SCAN", "starting_structure": "a guess, made by putting other elements into another crystal's structure, and relaxing or resizing it with learned potentials"}, "values": {"trapping_energy_eV": 0.0}, "ground_state": {"method": "r²SCAN", "program": "our DFT code", "energy_above_hull_meV_per_atom": 21, "magnetic_order": "none"}, "notes_on_the_results": {"notes": ["The supercell has 60 atoms, and its images lie 10.7 Å apart. In that cell, at one mean-value k-point, away from Γ, VASP relaxed six starting distortions with PBEsol, in which none bound the hole, and then the likeliest of them with r²SCAN. In r²SCAN, at that k-point, the undistorted cell's highest filled orbital is 89% on P, 6% on Ge and 5% on Sr, counting only what lies within spheres about the atoms.", "No self-trapped hole was found. From the likeliest starting structure it spread too far to count as localised in both functionals, even when the forces that it exerts on the atoms were artificially increased. So the trapping energy is given as 0. A large polaron, wider than the cell, isn't ruled out.", "The remaining notes are on the crystal's structure and ground state.", "At its size, the gap in r²SCAN is typically 20 to 40% too narrow, by our tests, and can be under half the real one."]}, "run_times": {"this_property": ["Our DFT code, r²SCAN single point (20 atoms, 3×3×3 k-mesh): 15 s on 4 vCPUs (AMD EPYC).", "Our DFT code, r²SCAN DFPT Γ-point phonons, permittivity and Born charges with their ground state (20 atoms, 48 k-points, 6×6×6 k-mesh for the density and further k-points of its own for the field's response): 3.0 min on 16 vCPUs (Intel Xeon).", "pydefect, finite-size charge corrections: 3 s on 4 vCPUs (AMD EPYC)."]}}